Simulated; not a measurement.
{"formula": "Bi10O12(SeO4)3", "space_group": "C2", "property": "point defect", "of": {"defect": "Zr on Bi's site", "site": ["Bi", "4c", 0.077, 0.4985, 0.5877]}, "method": {"name": "HSE06 supercell at one k-point, with the atoms held where r²SCAN left them after a search in PBEsol, and corrected for its size", "program": "VASP 6.6.1, with our DFT code for the band gap and the permittivities, and pydefect 0.10.1 for the correction"}, "notes": ["Only the nearest neighbours are listed, so longer bonds may be left out.", "In such a compound of Bi, HSE06's gap may be too wide as well as too narrow, and the levels' depths err with it.", "The remaining notes are on the crystal's structure and ground state.", "With spin–orbit coupling a gap in r²SCAN is usually too narrow, so it needn't be nearer the real one than the gap without."], "caution": "Some of these results are doubtful; see the notes after them.", "structure": {"cell": {"a": 23.791, "b": 5.706, "c": 8.502, "beta": 97}, "sites": [["Bi", "4c", 0.0347, 0, 0.3156], ["Bi", "4c", 0.077, 0.4985, 0.5877], ["Bi", "4c", 0.1463, 0.4959, 0.2398], ["Bi", "4c", 0.1933, 0.9236, 0.5443], ["Bi", "4c", 0.2412, 0.4961, 0.8152], ["Se", "2a", 0, 0.4875, 0], ["Se", "4c", 0.1304, 0.9728, 0.9177], ["O", "2b", 0, 0.2064, 0.5], ["O", "2b", 0, 0.7231, 0.5], ["O", "4c", 0.0201, 0.3278, 0.8553], ["O", "4c", 0.0526, 0.6543, 0.079], ["O", "4c", 0.0798, 0.9031, 0.7759], ["O", "4c", 0.1007, 0.274, 0.3942], ["O", "4c", 0.1077, 0.7578, 0.4154], ["O", "4c", 0.1127, 0.0972, 0.0794], ["O", "4c", 0.1686, 0.7366, 0.9735], ["O", "4c", 0.1739, 0.1518, 0.8371], ["O", "4c", 0.1771, 0.5726, 0.6336], ["O", "4c", 0.2207, 0.7593, 0.3395], ["O", "4c", 0.2235, 0.2758, 0.3129]], "relaxed_in": "r²SCAN", "starting_structure": "a guess, made by putting other elements into another crystal's structure, and relaxing or resizing it with learned potentials"}, "values": {"host_band_gap_eV": 3.91, "stable_charges": [1, -1], "transition_levels": [{"charges": "+1/-1", "above_valence_band_eV": 2.13, "below_conduction_band_eV": 1.78}]}, "ground_state": {"method": "r²SCAN", "program": "our DFT code", "energy_above_hull_meV_per_atom": 0, "magnetic_order": "none"}, "notes_on_the_results": {"notes": ["Charges from +1 to −1 were calculated, in a supercell of 74 atoms whose images lie 10.2 Å apart. There, at one mean-value k-point, away from Γ, VASP relaxed 13 defect structures with PBEsol, and then, with r²SCAN, the best at each charge that the defect held. A relaxation stops, often at its first step in the second functional, once it is predicted to gain under 4 meV more in the first or 8 meV in the second, and that gain is counted. One that runs out of steps may have up to 50 meV left. The size correction (after Kumagai and Oba) uses a static permittivity of 20 to 44 by axis. Of three sites it is on the one that is lowest at a charge of +1, by 0.40 and 0.53 eV in PBEsol. Its other charges were started only there, and on another site its levels may differ. Of the five sites that Bi has, only three were calculated.", "VASP then ran HSE06 on three of the defect's structures and on the perfect cell, with the atoms held. Those are the states that were stable in r²SCAN or might become so, with any other spin that lay lowest in PBEsol but that neither of the two could hold, and the hybrid hasn't tested any other charge. The valence-band top is the perfect cell's highest level, moved by r²SCAN's step from its k-point to the true top, and the gap of 3.9 eV is HSE06's by our DFT code. These values leave out spin–orbit coupling, which narrows the ground state's gap by 0.28 eV.", "As the Fermi level rises through the gap, the defect's charge goes from +1 to −1. (+1/−1) lies 2.13 eV above the valence-band top and 1.78 eV below the conduction-band bottom. It takes more than one electron at once (negative U), and there the charge 0 lies 0.77 eV higher.", "Counting from the valence-band top, the study from r²SCAN's energies, in the same gap, has (+1/−1) at 2.03 eV.", "At a charge of +1, it has 6 O at 2.06 to 2.25 Å, where Bi had 5 O at 2.21 to 2.52 Å, and 2 O atoms have moved 1.1 to 1.2 Å towards the defect's site. At a charge of −1, it has 7 O at 2.01 to 2.32 Å, where Bi had 5 O at 2.21 to 2.52 Å, and lies 0.3 Å off the site, and 3 O atoms have moved 1.1 Å off their sites.", "At a charge of −1, HSE06 leaves a force of 0.8 eV/Å, net of any in the perfect cell, on an atom, so that state might gain up to some tenths of an eV by relaxing.", "At a charge of −1 at least one starting structure didn't settle, or rearranged the whole cell, and is left out. Where Zr has a partly filled d or f shell, its levels are less sure, since its structures and spins come from semilocal functionals, and a hybrid too can misplace such a shell.", "The remaining notes are on the crystal's structure and ground state.", "The ground state's band edges weren't searched for again with spin–orbit coupling, so its gap with that may be too wide.", "Without spin–orbit coupling, a wide gap in r²SCAN of an oxide of Bi is typically within about 10% of the measured edge of absorption."], "on_the_method": {"known_error": "Twenty donors' levels were 0.13 eV from measured ones on average, but the eight deeper than 0.1 eV were 0.3 off and the worst 1.2."}}, "run_times": {"this_property": ["Our DFT code, r²SCAN single point, 2 runs (37 atoms): 15 s (25 k-points) and 37 s (80 k-points) on 16 vCPUs (AMD EPYC).", "Our DFT code, HSE06 single point with band energies (37 atoms, 15 k-points, bands at 6 k-points): 19 min on 16 vCPUs (Intel Xeon).", "Our DFT code, r²SCAN single point with band energies (37 atoms, 36 k-points, bands at 4 k-points): 30 s on 16 vCPUs (Intel Xeon).", "Our DFT code, r²SCAN DFPT Γ-point phonons, permittivity and Born charges with their ground state (37 atoms, 25 k-points, further k-points of its own for the field's response): 4.6 min on 16 vCPUs (AMD EPYC).", "Our DFT code, r²SCAN DFPT Γ-point phonons with their ground state (37 atoms, 80 k-points): 14 min on 16 vCPUs (AMD EPYC).", "pydefect, finite-size charge corrections, 14 runs: 2 to 3 s each on 4 vCPUs (Intel Xeon), summing to 29 s.", "Its runs, timed or not, include those on the perfect crystal, and the semilocal search for the defect's structures."]}}